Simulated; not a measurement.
{"title": "Selective deposition: the packing of a layer of hexyne [3-hexyne] on bare cubic TaN(100), distorted", "series": [{"series": "Selective deposition: a layer of hexyne [3-hexyne] on each surface", "what_changes": "the surface"}, {"series": "Selective deposition: a layer of each inhibitor on bare cubic TaN(100), distorted", "what_changes": "the inhibitor"}], "layer": "a layer of C₆H₉ from hexyne, held by C–Ta bonds", "equation": "hexyne → C₆H₉* + ½ H₂", "notation": "A star marks what is bound to the surface.", "method": {"slab": "The slab was cut from the bulk crystal, with 3 atomic layers. The lowest is held at the bulk's places. The best arrangements from annealing with the learned potential PET-MAD-S were at most 0.01 eV lower in DFT. For this record DFT relaxed all but the 32 held atoms of the slab's 96 (Ta₄₈N₄₈), in a periodic cell of 12.41 by 12.41 Å at 90° (1.54 nm²) that is 25 Å high.", "dft": "Plane-wave PAW DFT, with a cutoff of 510 eV (around which the plane waves fade out), a 3×3 mesh of k-points centred on Γ, Gaussian smearing of 0.2 eV and a dipole correction. Each gas is one molecule in a box, at the same cutoff. Structures were converged on r²SCAN+rVV10's own forces, nearly always to 0.04 eV/Å, and to 0.1 unless a doubt says otherwise, by our optimiser, in which a learned potential only chooses the next point. Each energy is then a single point with a search for lower electronic states, magnetic ones included. The values in optB88-vdW, rev-vdW-DF2 and RPBE are such single points on r²SCAN+rVV10's structures, and not those methods' own minima or saddles. RPBE has no dispersion term, so can put a state that dispersion binds, as it does a large adsorbed molecule, far too high.", "form": "Its form is the product of a first reaction on the clean face: scission of one of its C–H bonds on the face's metal atoms. Our rule on r²SCAN+rVV10's rates picked it as the likeliest to last, of the forms that were calculated. The hydrogen that it leaves on the face is taken to go as H₂, with no barrier calculated. The fragment may well go on to lose more, which this layer leaves out.", "search": "Molecules were added one at a time, from 597 starts in all, which the potential PET-MAD (PET-MAD-S 1.6, learned from r²SCAN without spin), with D3(BJ) added, relaxed and ranked. The molecules could change their sites, and evenly spaced starts were tried too. That potential would flatten this face, so its forces on the face's atoms were shifted to vanish at DFT's structure. The best were also annealed from 450 K with a second learned potential. At each listed coverage DFT took a few steps from the best few of each search, and relaxed the lowest. A lower packing may exist."}, "known_errors": ["This method's transition states missed our check against measurements: r²SCAN+rVV10 put 18 of 19, mostly of small molecules on silicon and metals, lower against the gas than experiments do, and was off by 0.38 eV on average (76% of their mean size, or 3.7 decades in a rate at 250 °C), and rev-vdW-DF2 by 0.30 eV (59%). A second check judged r²SCAN+rVV10's mean errors by pass marks that we fixed beforehand. Its measurements are mostly of small molecules, and its desorptions mostly of weakly bound ones, near 200 K. The 55 free-energy barriers to desorption from metals were 22% off, mostly too high, which passes, but is no better than guessing one value for all (rev-vdW-DF2 was 30% off, mostly too low, and misses). Without Au and Ag r²SCAN+rVV10's error is 32%, which would miss. The 31 on bare oxides and graphite were 18% off, which passes (rev-vdW-DF2 was 29% off, and misses). The 20 prefactors of desorption were 1.5 decades off, mostly too high, which only just passes, but is no better than guessing one value for all. The 16 free-energy barriers to a first reaction on metals were 26% off, mostly too low, which misses (rev-vdW-DF2 was 26% off, mostly too low, and misses). The 14 free-energy barriers to a layer's decomposition on metals were 51% off, mostly too high, which misses, and is no better than guessing one value for all (rev-vdW-DF2 was 50% off, and misses). The worst was four times too high, in a perfect layer that left its fragments no free site, and 3 more layers gave no value. The 10 chances that a precursor reacts at a collision were 4.2 decades off, too high in 8, which misses, and is no better than guessing one value for all (rev-vdW-DF2 was 4.0 decades off, too high in 8, and misses). About half of those references are our estimates from the dose that saturates a face, whereas the calculation is for its best site. The 12 chances that H₂ or CH₄ reacts at a collision with a metal were 1.6 decades off, too high in 12, which passes (rev-vdW-DF2 was 1.0 decades off, too high in 10, and passes). The 43 full layers' densities were 27% off, which misses. On metals the outcome was right for 42 of 43 molecules that react on heating, and 18 of 27 that leave whole, which misses. Another 5 of its slowest cases hadn't ended. No rate was checked for a precursor of Mo, Ru or Hf, on a native oxide, or for any precursor on a layer.", "Of 30 random early layers that were searched again, twice as hard and from another seed, 28 (nine on conductors) were compared in r²SCAN+rVV10, as the other two had since been given another form. The full layer's count changed in 10 (36%), by one molecule in seven and by two in three, so its density is rough. At the same coverage the mean energy of adding moved by 0.05 eV on average (4% of its mean size), either way. The first molecule's moved by over 0.1 eV in five, and by 0.69 eV (32%) at most.", "Real cubic TaN has vacancies. This perfect, thin slab distorts, which lifts one top N in four and lowers the energy by about 0.17 eV for each top Ta. That pattern is this cell's, not a measured one, and an adsorbate can change it.", "Every molecule takes one form, that of the first on the clean face, and counts only if it lies about as close to the face as that. Later reactions, such as further bonds to the face or cross-links, are left out, as are the barriers to adding each molecule. The cell holds a whole number of molecules, so the density comes in steps of 0.65 per nm². A real layer has disorder and gaps that so small a cell can't show.", "Energies are electronic ones, extrapolated to no smearing, with no zero-point, thermal or entropy terms and no spin–orbit coupling. They hold for this slab and coverage, and the slab's size wasn't varied for this case.", "These are calculated steps on ideal slabs, and no forecast of whether or where a film grows, even where the methods agree. A rule that we built on such steps called 22 of 50 published cases of selective deposition rightly (44%), where always saying “no selectivity” gets 25.", "The TaN(100) slab isn't in its lowest form. The values here count from the slab as it was prepared, unless they say otherwise. We didn't test whether a state has taken a lower form.", "Our TaN(100) has only three planes, which may be too few. "], "doubts": ["Some of these results are doubtful; see the notes after them."], "coverages": {"about": "An energy of adding is the equation's, for each molecule that was added since the row before, and is negative where that is favourable. Heights are those of each molecule's top atom above the clean face's four highest heavy atoms. The hidden share and the widest opening (a circle's diameter) are of the molecules' van der Waals spheres, seen from straight above. The spacing is the mean distance to the nearest molecule's foot. Charges are Bader's, for each molecule's largest fragment. All but the energies are r²SCAN+rVV10's.", "in_order": [{"molecules": 0, "per_nm2": 0.0, "dipole_e_Å": 0.33, "cell's_moment_muB": 0.1, "work_function_eV": 3.34}, {"molecules": 1, "per_nm2": 0.6, "energy_of_adding_eV": {"r²SCAN+rVV10": -2.4, "rev-vdW-DF2": -2.0, "optB88-vdW": -2.19, "RPBE": -0.83}, "bonds_to_the_face": {"C–Ta": {"for_each_molecule": 3.0, "mean_Å": 2.12}}, "heights_Å": [3.9], "spacing_Å": 12.4, "hidden_share": 0.24, "widest_opening_Å": 9.5, "charge_e": -1.15, "dipole_e_Å": 0.31, "cell's_moment_muB": 1.6, "work_function_eV": 3.34}, {"molecules": 2, "per_nm2": 1.3, "bonds_to_the_face": {"C–Ta": {"for_each_molecule": 3.0, "mean_Å": 2.12}}, "heights_Å": [3.9, 3.9], "spacing_Å": 6.2, "hidden_share": 0.49, "widest_opening_Å": 5.3, "charge_e": -1.16, "dipole_e_Å": 0.3, "cell's_moment_muB": 1.6, "work_function_eV": 3.33}, {"molecules": 3, "per_nm2": 1.9, "bonds_to_the_face": {"C–Ta": {"for_each_molecule": 3.0, "mean_Å": 2.12}}, "heights_Å": [3.9, 3.9, 3.9], "spacing_Å": 5.6, "hidden_share": 0.72, "widest_opening_Å": 3.2, "charge_e": -1.14, "dipole_e_Å": 0.37, "cell's_moment_muB": 0.9, "work_function_eV": 3.2}, {"molecules": 4, "per_nm2": 2.6, "bonds_to_the_face": {"C–Ta": {"for_each_molecule": 3.0, "mean_Å": 2.12}}, "heights_Å": [3.9, 5.0, 5.1, 5.1], "spacing_Å": 4.7, "hidden_share": 0.82, "widest_opening_Å": 4.1, "charge_e": -1.11, "dipole_e_Å": 0.23, "cell's_moment_muB": 0.3, "work_function_eV": 3.3}, {"molecules": 5, "per_nm2": 3.2, "is": "the full layer", "bonds_to_the_face": {"C–Ta": {"for_each_molecule": 3.0, "mean_Å": 2.12}}, "heights_Å": [3.8, 4.7, 4.9, 5.2, 5.2], "spacing_Å": 4.2, "hidden_share": 0.98, "widest_opening_Å": 0.7, "charge_e": -1.12, "dipole_e_Å": 0.21, "cell's_moment_muB": 0.6, "work_function_eV": 3.27}, {"molecules": 6, "per_nm2": 3.9, "is": "one more than the full layer", "bonds_to_the_face": {"C–Ta": {"for_each_molecule": 3.0, "mean_Å": 2.12}}, "heights_Å": [4.7, 5.0, 5.2, 5.4, 5.4, 5.5], "spacing_Å": 4.0, "hidden_share": 0.99, "widest_opening_Å": 0.6, "charge_e": -1.13, "dipole_e_Å": 0.02, "cell's_moment_muB": 0.7, "work_function_eV": 3.4}]}, "full_layer": {"criterion": "By our own criterion the layer is full once further molecules would each gain over 1.5 eV less than the first, on average. That is, roughly and within bounds of our own, how much more weakly a molecule could bind and still be taken up and stay at 200 °C.", "molecules": 5, "per_nm2": 3.2, "count_by_each_method_among_the_listed_coverages": {"r²SCAN+rVV10": 5, "rev-vdW-DF2": 5, "optB88-vdW": 5, "RPBE": 4}}, "values": [{"quantity": "the energy of adding the first molecule", "eV": {"r²SCAN+rVV10": -2.4, "rev-vdW-DF2": -2.0, "optB88-vdW": -2.19, "RPBE": -0.83}, "agreement": "The slab's 3 methods with dispersion agree on the sign, and span 0.40 eV, or 17% of r²SCAN+rVV10's value. RPBE, without dispersion, has the same sign as r²SCAN+rVV10."}, {"quantity": "the mean energy of adding a molecule, up to the full layer", "eV": {"r²SCAN+rVV10": -2.18, "rev-vdW-DF2": -1.79, "optB88-vdW": -2.01, "RPBE": -0.13}, "agreement": "The slab's 3 methods with dispersion agree on the sign, and span 0.39 eV, or 18% of r²SCAN+rVV10's value. RPBE, without dispersion, has the same sign as r²SCAN+rVV10."}], "notes": ["In optB88-vdW the atoms' moments differ much from r²SCAN+rVV10's in the clean slab, the cell with 1 molecule, the cell with 2 molecules, the cell with 3 molecules, the cell with 4 molecules, the cell with 5 molecules, the cell with 6 molecules and the layer with a hole.", "In rev-vdW-DF2 the atoms' moments differ much from r²SCAN+rVV10's in the clean slab, the cell with 1 molecule, the cell with 2 molecules, the cell with 3 molecules, the cell with 4 molecules, the cell with 5 molecules, the cell with 6 molecules and the layer with a hole.", "In RPBE the atoms' moments differ much from r²SCAN+rVV10's in the clean slab, the cell with 1 molecule, the cell with 2 molecules, the cell with 3 molecules, the cell with 4 molecules, the cell with 5 molecules and the layer with a hole."], "structure": {"about": "The full layer as r²SCAN+rVV10 relaxed it, in Å, without the hydrogens on carbon. The vacuum lies along +z.", "cell_in_the_plane": [[12.41, 0.0], [0.0, 12.41]], "molecules": ["C 14.05 7.06 12.53; C 12.91 7.45 13.48; C 11.63 7.70 12.77; C 10.36 8.07 12.88; C 9.41 8.47 13.95; C 10.05 8.58 15.33", "C 11.21 4.52 12.62; C 10.76 3.33 13.48; C 10.77 2.06 12.74; C 10.72 0.74 12.78; C 10.63 -0.37 13.77; C 11.17 0.02 15.15", "C 7.83 4.94 12.58; C 6.66 5.66 13.26; C 5.38 5.15 12.72; C 4.16 4.70 12.93; C 3.36 4.48 14.17; C 3.60 5.55 15.24", "C 1.36 10.72 12.57; C 2.58 10.26 13.38; C 3.87 10.57 12.73; C 5.19 10.67 12.85; C 6.18 10.52 13.95; C 5.87 9.33 14.85", "C 1.54 1.77 12.57; C 2.73 1.26 13.38; C 3.99 1.47 12.67; C 5.28 1.69 12.76; C 6.30 1.87 13.82; C 7.66 1.37 13.37"], "atoms_of_the_face_that_they_are_bonded_to": "Ta 4.64 4.71 10.89; Ta 4.65 10.81 10.86; Ta 4.71 1.55 10.77; Ta 7.78 4.74 10.35; Ta 10.93 4.58 10.39; Ta 10.84 7.78 10.89; Ta 10.80 1.40 10.82; Ta 1.55 7.61 10.35; Ta 1.55 10.84 10.35; Ta 1.52 1.52 10.35"}, "notes_on_the_results": {"doubts": ["The program warned of the clean slab (uncompensated moments).", "The single point of the cell with 3 molecules lies 0.06 eV below its relaxation's last energy, so the two are in unlike electronic states.", "The program warned of the cell with 5 molecules (changed order)."]}, "run_times": ["search for a layer's packing with the learned potential PET-MAD and D3(BJ), 7 runs (111 to 201 atoms): 388 to 1,086 s each on 32 vCPUs (AMD EPYC).", "r²SCAN+rVV10 relaxation, with the learned potential PET-MAD choosing the steps, 6 runs (96 to 186 atoms): 139 to 4,987 s each on 16 vCPUs (AMD EPYC, Intel Xeon).", "r²SCAN+rVV10 single point, with a search for lower electronic states, 9 runs (96 to 186 atoms): 3,205 to 9,310 s each on 32 vCPUs (AMD EPYC, Intel Xeon).", "anneals by molecular dynamics, and relaxations with a learned potential, and not DFT, 6 runs (111 to 186 atoms): 43 to 126 s each on one shared H100.", "r²SCAN+rVV10 start of a relaxation, with the learned potential PET-MAD choosing the steps, 30 runs (111 to 186 atoms): 818 to 2,942 s each on 16 vCPUs (AMD EPYC, Intel Xeon).", "r²SCAN+rVV10 relaxation of a molecule in the DFT code, with the learned potential PET-MAD choosing the steps, 2 runs (2 to 16 atoms): 13 to 45 s each on 8 vCPUs (AMD EPYC).", "r²SCAN+rVV10 single point of a molecule in the DFT code, with a search for lower electronic states, 2 runs (2 to 16 atoms): 14 to 49 s each on 8 vCPUs (AMD EPYC).", "search for a layer's weakest molecule with the learned potential PET-MAD and D3(BJ) (171 atoms): 122 s on 16 vCPUs (Intel Xeon).", "rev-vdW-DF2 single point, with a search for lower electronic states, 7 runs (96 to 186 atoms): 455 to 633 s each on 32 vCPUs (AMD EPYC, Intel Xeon).", "optB88-vdW single point, with a search for lower electronic states, 7 runs (96 to 186 atoms): 375 to 936 s each on 32 vCPUs (AMD EPYC).", "RPBE single point, with a search for lower electronic states, 7 runs (96 to 186 atoms): 368 to 1,616 s each on 32 vCPUs (AMD EPYC).", "rev-vdW-DF2 single point of a molecule in the DFT code, with a search for lower electronic states, 2 runs (2 to 16 atoms): 14 to 28 s each on 8 vCPUs (AMD EPYC).", "optB88-vdW single point of a molecule in the DFT code, with a search for lower electronic states, 2 runs (2 to 16 atoms): 14 to 27 s each on 8 vCPUs (AMD EPYC).", "RPBE single point of a molecule in the DFT code, with a search for lower electronic states, 2 runs (2 to 16 atoms): 7 to 15 s each on 8 vCPUs (AMD EPYC)."]}